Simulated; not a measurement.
{"subject": "Diffusion of one Co adatom on Rh(111) under 1.5% of biaxial tension", "series": ["Adatoms on Rh(111) under 1.5% of biaxial tension, in which the adatom changes", "Co adatoms on Rh(111), under strain, in which the biaxial strain changes"], "substrate": "The cell has Rh₆₄ and one adatom, in 10.85 × 10.85 Å at 60°, and is 22.1 Å high. It was cut from the fcc crystal (a = 3.780 Å in PBEsol), with close-packed rows along x, and its lowest 32 atoms are held. The clean slab was relaxed in each semilocal method, also from one random shake, which found nothing lower by over 0.02 eV. No other reconstruction was tried, whatever the real face does.", "method": {"PBEsol": "Plane-wave PAW in the DFT code, with a cutoff of 420 eV (the middle of a smooth one), 3 × 3 k-points centred on Γ, Gaussian smearing of 0.15 eV extrapolated to zero, and a dipole correction. Spin is collinear, with a free moment. Each site and saddle is converged to 0.03 eV/Å on DFT's own forces, and each saddle's DFT curvature along its path is negative or nearly zero, unless a doubt says otherwise. Forces had an SCF tolerance of 1e-6 eV an atom, which is looser than the default. Each energy had the default, and the program's search for lower electronic states. In a magnetic slab that search keeps the order of the slab's moments.", "r²SCAN+rVV10": "Converged in the same way at its own lattice constant (+0.2%), with a cutoff of 510 eV. Its points began at PBEsol's, and it had no search of its own for other sites or paths.", "RPBE": "Converged in the same way at its own lattice constant (+1.9%), with a cutoff of 420 eV. Its points began at PBEsol's, and it had no search of its own for other sites or paths.", "search": "The learned potential PET-OMat-S v1.0.0, corrected to this case's 11 PBEsol points, proposed the structures. From 6 unlike places it found 2 sites and traced 2 paths between sites, and 4 exchanges with one surface atom, of which DFT followed the lowest if it came within about 0.6 eV of the hops. Every energy here is DFT's, but which sites a saddle joins, and the stability of each point in other directions, rest on that corrected potential. An exchange that DFT didn't follow can still end far below the adatom's lowest site.", "left_out": "The energies have no zero-point or thermal part, and no spin–orbit coupling. The cell is neutral, and the surface has no defects but those named."}, "known_errors": ["No measurement on a strained, capped, alloyed or partly covered metal was compared. Against 87 measured barriers on flat faces, mostly of metals, r²SCAN+rVV10's median error is 26% (0.08 eV), more often too high than too low, which misses our mark of 20%. Between cases that share an adatom or a substrate and differ by over 0.1 eV, it has the right order in 169 of 186 pairs, with a mean error of 47% of the mean difference. The measurements have errors too, and those of different laboratories sometimes differ severalfold. On the 67 that all three have, the median errors are 25% in r²SCAN+rVV10, 26% in PBEsol and 19% in RPBE.", "Against 26 measured adsorption energies of metal atoms, nearly all on metals, r²SCAN+rVV10's median error is 26% (0.53 eV; always guessing the measured median gives 15%), and it binds too strongly in 21. That misses our mark of 10%.", "A harder search from other starts, begun on another potential, was made for 24 random cases of this sort. It changed none of 31 barriers by over 0.03 eV, and 2 more had a value in only one of the searches. Rearranged structures are only met by chance, and it met one over 0.1 eV below the usual search's lowest in 1 of those cases. In one its lowest site was 1.6 eV (20%) higher.", "In 15 random cases on flat metals, two more layers with a finer k-mesh and more vacuum changed barriers by a mean of 0.01 eV (2% of their mean size) and at most 0.03 eV, and adsorption energies by a mean of 0.04 eV (1% or less of their mean size) and at most 0.14 eV. In 1 case the larger cell gave no barrier. In one more the two cells' lowest sites were unlike structures, 2.8 eV apart.", "In 11 random cases on flat metals, a wider cell changed barriers by a mean of 0.01 eV (3% of their mean size) and at most 0.07 eV, and adsorption energies by a mean of 0.04 eV (1% of their mean size) and at most 0.11 eV. In one more the two cells' lowest sites were unlike structures, 1.1 eV apart."], "meanings": "An adsorption energy is from the clean slab and the free atom, and is negative where the atom binds. A barrier for hopping is the highest saddle on the lowest route that was found from the adatom's lowest site to a copy of it, less that site's energy. A structure counts as rearranged, and not as a site, if an atom of the slab has left its place, or if the adatom lies over 2 Å below where it would touch the slab from above (by covalent radii).", "doubts": ["Some of these results are doubtful; see the notes after them."], "energies_eV": {"barrier for hopping, in the easiest direction": {"PBEsol": 0.247, "r²SCAN+rVV10": 0.144, "RPBE": 0.184}, "adsorption energy": {"PBEsol": -4.494, "r²SCAN+rVV10": -3.847, "RPBE": -3.259}}, "agreement_between_methods": ["The barrier for hopping spans 0.103 eV among these 3 methods, or 54% of their mean size.", "The adsorption energy spans 1.235 eV among these 3 methods, or 32% of their mean size.", "They agree on the sign of each energy that more than one of them gives."], "rates_per_second": {"about": "At 25, 100, 250 and 400 °C, for crossing one copy of that saddle from the site that its barrier counts from, by transition-state theory with no tunnelling or recrossing. Every method takes PBEsol's prefactors, which treat the adatom alone, on a held slab, as a quantum harmonic oscillator. The prefactors haven't been checked against measurements, and an error of 0.1 eV in a barrier changes a rate 49-fold at 25 °C and 5.6-fold at 400 °C.", "hopping, in the easiest direction": {"prefactor": "3.4e12, 3.4e12, 3.4e12, 3.4e12 (from vibrations of 4.1, 4.1 and 6.7 THz at the site, and 5.0 and 6.8 THz across the saddle)", "note": "The barrier is under 3 kT from 400 °C in r²SCAN+rVV10. The motion is then no longer by separate hops, and the rate is only a scale.", "PBEsol": "2.3e8, 1.6e9, 1.4e10, 4.8e10", "r²SCAN+rVV10": "1.3e10, 3.9e10, 1.4e11, 2.8e11", "RPBE": "2.6e9, 1.1e10, 5.7e10, 1.4e11", "fastest_over_slowest": "55, 25, 9.8, 5.9"}}, "routes_in_PBEsol": {"barrier for hopping, in the easiest direction": "Routes of this height span the whole plane. On the corrected potential one of them has 2 moves, of 1.6 and 1.6 Å, and advances by (-1.4, 2.4) Å."}, "sites_and_saddles_in_PBEsol": {"lowest site": {"place": "an hcp hollow (above an atom of the second layer)", "nearest_neighbours_A": "3 Rh at 2.32", "height_over_the_clean_slab's_outermost_atom_A": 1.62, "most_displaced_atom_of_the_slab": "Rh, by 0.13 Å", "adatom's_Bader_charge_e": 0.3, "adatom's_Hirshfeld_moment_muB": 2.17, "cell's_moment_muB": 3.28, "change_in_the_work_function_eV": -0.36, "atoms_around_the_adatom_A": "Co 0.00 0.00 0.00; Rh 0.00 -1.69 -1.58; Rh -1.46 0.85 -1.58; Rh 1.46 0.85 -1.58; Rh 2.72 -1.57 -1.61; Rh 0.00 3.14 -1.61; Rh -2.72 -1.57 -1.61; Rh 0.00 0.00 -3.72"}, "saddle of the hop": {"energy_over_the_lowest_site_eV": 0.247, "place": "a bridge", "nearest_neighbours_A": "2 Rh at 2.27", "height_over_the_clean_slab's_outermost_atom_A": 1.71, "most_displaced_atom_of_the_slab": "Rh, by 0.15 Å", "adatom's_Bader_charge_e": 0.3, "adatom's_Hirshfeld_moment_muB": 2.17, "cell's_moment_muB": 2.98, "change_in_the_work_function_eV": -0.41, "adatom's_rough_share_of_the_motion_along_the_path": 0.96, "atoms_around_the_adatom_A": "Co 0.00 0.00 0.00; Rh 0.82 -1.26 -1.69; Rh -0.68 1.34 -1.69; Rh -1.92 -1.11 -1.65; Rh 2.09 1.21 -1.66; Rh 0.76 0.44 -3.82; Rh -3.33 1.23 -1.70; Rh -0.60 -3.50 -1.70; Rh 0.76 3.59 -1.71; Rh 3.49 -1.13 -1.71"}, "other site 1": {"energy_over_the_lowest_site_eV": 0.125, "place": "an fcc hollow (above no atom of the second layer)", "nearest_neighbours_A": "3 Rh at 2.33", "height_over_the_clean_slab's_outermost_atom_A": 1.69, "most_displaced_atom_of_the_slab": "Rh, by 0.11 Å", "adatom's_Bader_charge_e": 0.3, "adatom's_Hirshfeld_moment_muB": 2.14, "cell's_moment_muB": 3.34, "change_in_the_work_function_eV": -0.38, "atoms_around_the_adatom_A": "Co 0.00 0.00 0.00; Rh -1.44 -0.83 -1.63; Rh 0.00 1.66 -1.63; Rh 1.44 -0.83 -1.63; Rh -2.72 1.57 -1.67; Rh 0.00 -3.14 -1.67; Rh 2.72 1.57 -1.67; Rh 0.00 -1.56 -3.80; Rh -1.35 0.78 -3.80; Rh 1.35 0.78 -3.80"}}, "clean_surface": {"work_function_eV": {"PBEsol": 5.25, "r²SCAN+rVV10": 5.15, "RPBE": 4.92}, "top_layer's_d_band_centre_from_the_Fermi_level_eV": {"PBEsol": {"Rh": -1.77}}, "largest_Hirshfeld_moment_of_an_atom_muB": {"PBEsol": 0.0, "r²SCAN+rVV10": 0.61, "RPBE": 0.0}}, "free_atom": {"moment_muB": {"PBEsol": 3.0, "r²SCAN+rVV10": 3.0, "RPBE": 3.0}}, "notes_on_the_results": {"doubts": ["The clean slab is magnetic in r²SCAN+rVV10 (up to 0.61 μB on an atom), but not in PBEsol and RPBE. That magnetism may be an error of the functional, which its values then carry."]}, "run_times": ["r²SCAN+rVV10 relaxation of a bulk metal in the DFT code (1 atoms): 9 s on 8 vCPUs (AMD EPYC).", "r²SCAN+rVV10 relaxation of a clean slab (64 atoms): 1,048 s on 16 vCPUs (AMD EPYC).", "PBEsol relaxation of a bulk metal in the DFT code (1 atoms): 8 s on 8 vCPUs (AMD EPYC).", "PBEsol relaxation of a clean slab, 2 runs (64 atoms): 45 to 231 s each on 16 vCPUs (AMD EPYC).", "search for sites and paths on the learned potential PET-OMat-S v1.0.0 (65 atoms): 111 s on 8 vCPUs (AMD EPYC).", "PBEsol single points that steer the search in the DFT code, 2 runs (65 atoms): 15 to 19 s each on one H100.", "search for sites and paths on the learned potential PET-OMat-S v1.0.0, corrected to the DFT points so far, 2 runs (65 atoms): 82 to 201 s each on 8 vCPUs (AMD EPYC, Intel Xeon).", "PBEsol points that settle a minimum, and its search for lower states, in the DFT code, 2 runs (65 atoms): 31 to 33 s each on one H100.", "PBEsol points that settle a saddle, and its search for lower states, in the DFT code (65 atoms): 32 s on one H100.", "PBEsol single point of a clean slab, with the search for lower states, in the DFT code (64 atoms): 349 s on 16 vCPUs (AMD EPYC).", "PBEsol states of a free atom in the DFT code (1 atoms): 26 s on 8 vCPUs (AMD EPYC).", "PBEsol single points for the adatom's vibrations in the DFT code, 2 runs (65 atoms): 33 to 34 s each on one H100.", "r²SCAN+rVV10 single point of a clean slab, with the search for lower states, in the DFT code (64 atoms): 27 s on one H100.", "r²SCAN+rVV10 states of a free atom in the DFT code (1 atoms): 152 s on 8 vCPUs (AMD EPYC).", "r²SCAN+rVV10 points that settle a minimum, and its search for lower states, in the DFT code, 2 runs (65 atoms): 44 to 53 s each on one H100.", "r²SCAN+rVV10 points that settle a saddle, and its search for lower states, in the DFT code (65 atoms): 155 s on one H100.", "RPBE relaxation of a bulk metal in the DFT code (1 atoms): 8 s on 8 vCPUs (AMD EPYC).", "RPBE relaxation of a clean slab, 2 runs (64 atoms): 99 to 370 s each on 16 vCPUs (AMD EPYC, Intel Xeon).", "RPBE single point of a clean slab, with the search for lower states, in the DFT code (64 atoms): 243 s on 16 vCPUs (AMD EPYC).", "RPBE states of a free atom in the DFT code (1 atoms): 30 s on 8 vCPUs (AMD EPYC).", "RPBE points that settle a minimum, and its search for lower states, in the DFT code, 2 runs (65 atoms): 32 to 41 s each on one H100.", "RPBE points that settle a saddle, and its search for lower states, in the DFT code (65 atoms): 35 s on one H100."]}